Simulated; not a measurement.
{"material": "amorphous Zr₅₆Hf₃₇La₇ oxynitride with 35% N", "family": "amorphous high-κ oxides", "design": {"base": "Zr", "second": "Hf", "second_percent": 37, "third": "La", "third_percent": 7, "fourth": null, "fourth_percent": 0, "nitrogen": 35}, "nominal_atomic_percent": {"Hf": 13.85, "La": 2.62, "N": 21.9, "O": 40.68, "Zr": 20.96}, "method": "One cell of this glass, which learned potentials quenched from the melt and DFT then relaxed. One cell's values scatter about the glass's. Springs kept the hot anions from pairing. So fast a quench leaves more disorder than a real glass has, and the composition may really crystallise or unmix. VASP then calculated the cells in r²SCAN+rVV10 at one k-point, without spin. A cell counts as relaxed if no force is over 0.15 eV/Å. A learned potential proposes how the ions follow a strain or a field, and directions in which it slides are pinned. That can leave one cell's modulus a fifth too high. The moduli are Voigt's averages, an upper bound. Neighbours are counted within 1.32 times the cation's usual distance to its three nearest anions, and their means are over the cations. The mean bond length averages each kind of bond's median. The formation energy is from the elements' crystals and molecules, whose runs had their own cutoff and k-meshes, with no correction. The electrons' responses are plain r²SCAN's. The spectrum is of independent electrons on a finer mesh, with the empty bands raised by HSE06's shift. Tauc's line is fitted where α is 30,000 to 200,000 per cm, and no gap is given where it ends well below the cells' lowest transitions. The index is at 633 nm, from ε∞ in a finite field, with that spectrum's dispersion.", "check_against_measurements": {"summary": "Against measurements on dense films and bulk glasses of oxides and oxynitrides, this method's mean error, and its root-mean-square error in a change, were: density 1% low and 5% (45 cases); Young's modulus 18% low and 21% (29 cases); index 1% high and 3% (34 cases); dielectric constant κ 3% low and 37% (76 cases); Tauc gap 13% low and 23% (31 cases, and 1 with no value). Over amorphous materials of all sorts, they were 1% high and 2% for 50 bond lengths, and 1% high and 13% for 53 coordination numbers. No formation energy or thermal conductivity was compared.", "properties": {"density": {"bar": "met", "least_change_taken_as_resolved": "12%"}, "Young's modulus": {"bar": "missed, with an error in a change of 21% (23% among films), against a bar of 11% and 64% for predicting no change", "least_change_taken_as_resolved": "26%"}, "refractive index": {"bar": "missed, with an error in a change of 4.1% among films, against a bar of 3.5% and 19% for predicting no change", "least_change_taken_as_resolved": "7%"}, "dielectric constant κ": {"bar": "missed, with an error in a change of 37% (45% among films), against a bar of 15% and 90% for predicting no change", "least_change_taken_as_resolved": "57%"}, "Tauc gap": {"bar": "missed, with an error in a change of 23%, against a bar of 9% and 39% for predicting no change", "least_change_taken_as_resolved": "26%"}, "mean bond length": {"bar": "missed, with an error in a change of 2.7% among films, against a bar of 2% and 22% for predicting no change", "least_change_taken_as_resolved": "4%"}, "mean coordination number": {"bar": "missed, with an error in a change of 13% (15% among films), against a bar of 10% and 69% for predicting no change", "least_change_taken_as_resolved": "17%"}}}, "known_limit": "In the comparison with measurements, five of nine films with much La or Zr had a calculated κ of 1.6 to 1.8 times the measured one, though two of LaLuO₃ had a third too little. So a rise in κ that comes from adding either may not be real.", "atoms_in_the_cell": {"Hf": 13, "La": 3, "N": 21, "O": 39, "Zr": 20}, "density_g_per_cm3": 7.032, "youngs_modulus_gpa": 138.836, "mean_coordination": 6.0, "mean_bond_length_angstrom": 2.178, "formation_energy_ev_per_atom": -2.943, "static_dielectric_constant": 25.197, "refractive_index": 2.403, "tauc_gap_ev": 3.391, "bulk_modulus_gpa": 115.541, "shear_modulus_gpa": 53.409, "electronic_dielectric_constant": 5.436, "hse06_gap_between_levels_at_gamma_ev": 3.513, "failures": [], "structure_from_the_learned_potential": {"cubic_cell_side_angstrom": 10.903, "positions_angstrom": {"Hf": [[1.71, 9.418, 10.426], [2.179, 10.72, 2.389], [1.777, 1.173, 8.613], [9.679, 1.12, 9.36], [8.001, 3.559, 3.806], [10.629, 3.972, 8.657], [10.384, 5.373, 2.761], [2.202, 6.626, 3.3], [6.778, 7.167, 6.552], [3.775, 4.205, 8.66], [8.096, 0.23, 1.621], [2.694, 3.534, 2.568], [6.077, 6.737, 9.998]], "La": [[5.329, 1.454, 3.741], [10.104, 8.824, 8.27], [7.377, 7.28, 2.931]], "N": [[5.311, 0.216, 8.825], [7.421, 5.2, 10.206], [0.266, 7.677, 10.245], [3.296, 4.613, 6.587], [1.248, 4.62, 3.823], [10.211, 4.519, 10.727], [8.738, 3.011, 8.919], [9.267, 1.465, 0.449], [9.177, 6.68, 1.482], [0.278, 7.427, 6.515], [3.891, 5.28, 2.789], [0.306, 10.622, 9.434], [3.444, 2.314, 9.354], [0.007, 7.393, 3.65], [3.407, 10.576, 0.698], [2.714, 1.558, 6.776], [6.462, 10.672, 0.493], [5.663, 6.952, 4.903], [4.347, 2.637, 1.627], [8.93, 5.365, 4.15], [3.191, 8.405, 2.753]], "O": [[5.812, 7.018, 1.132], [3.464, 2.99, 4.401], [8.879, 9.384, 2.255], [5.568, 3.384, 7.895], [9.17, 10.42, 5.075], [10.842, 1.932, 7.613], [0.61, 2.402, 9.85], [1.509, 1.743, 2.129], [7.098, 4.386, 1.994], [8.486, 10.658, 8.533], [3.026, 7.437, 8.201], [3.486, 10.894, 3.951], [0.753, 9.869, 1.236], [0.416, 4.585, 6.655], [6.284, 2.801, 10.79], [5.74, 9.21, 2.997], [7.77, 5.328, 6.586], [5.809, 6.118, 8.085], [0.461, 10.261, 6.568], [3.532, 9.472, 6.151], [7.843, 7.912, 9.639], [7.554, 1.633, 2.893], [8.778, 2.637, 5.384], [6.105, 3.793, 4.502], [2.944, 7.795, 0.084], [9.616, 3.489, 2.23], [8.623, 7.771, 5.88], [2.739, 10.252, 8.816], [1.041, 6.479, 1.614], [1.802, 4.168, 0.822], [9.595, 5.732, 8.291], [2.977, 6.911, 5.146], [5.16, 8.593, 9.935], [0.751, 1.656, 4.927], [1.004, 10.007, 3.976], [6.133, 8.837, 7.452], [1.778, 5.036, 8.897], [4.371, 5.277, 10.317], [5.693, 0.895, 5.83]], "Zr": [[4.358, 8.64, 4.393], [4.607, 8.879, 1.19], [4.764, 1.295, 10.783], [7.325, 4.332, 8.274], [4.553, 5.044, 4.826], [10.513, 8.23, 1.773], [0.224, 2.789, 0.877], [9.72, 5.922, 6.022], [1.803, 6.18, 10.681], [1.804, 3.344, 5.597], [5.261, 4.398, 1.17], [6.801, 9.928, 9.473], [9.948, 1.144, 5.819], [8.191, 3.481, 0.347], [4.184, 9.072, 8.063], [2.117, 10.896, 5.569], [10.511, 8.891, 5.043], [9.295, 6.348, 10.362], [4.797, 1.542, 7.399], [1.978, 6.342, 6.933]]}}, "structure_relaxed_by_dft": {"cubic_cell_side_angstrom": 10.897, "positions_angstrom": {"Hf": [[1.716, 9.379, 10.404], [2.176, 10.703, 2.389], [1.789, 1.169, 8.629], [9.676, 1.098, 9.376], [8.012, 3.573, 3.806], [10.635, 3.948, 8.669], [10.408, 5.348, 2.698], [2.185, 6.662, 3.331], [6.79, 7.169, 6.538], [3.81, 4.237, 8.65], [8.077, 0.215, 1.654], [2.69, 3.519, 2.562], [6.072, 6.74, 9.97]], "La": [[5.318, 1.479, 3.751], [10.084, 8.785, 8.263], [7.382, 7.259, 2.919]], "N": [[5.288, 0.206, 8.809], [7.407, 5.192, 10.204], [0.276, 7.651, 10.225], [3.289, 4.615, 6.59], [1.243, 4.628, 3.848], [10.211, 4.513, 10.743], [8.744, 2.989, 8.933], [9.256, 1.443, 0.476], [9.189, 6.677, 1.466], [0.268, 7.408, 6.492], [3.884, 5.288, 2.787], [0.299, 10.581, 9.427], [3.461, 2.333, 9.327], [0.038, 7.406, 3.632], [3.418, 10.568, 0.695], [2.691, 1.534, 6.781], [6.462, 10.678, 0.484], [5.688, 6.967, 4.88], [4.349, 2.642, 1.642], [8.939, 5.398, 4.097], [3.2, 8.424, 2.772]], "O": [[5.803, 6.997, 1.12], [3.46, 3.01, 4.408], [8.882, 9.361, 2.26], [5.596, 3.389, 7.881], [9.158, 10.478, 4.994], [10.845, 1.93, 7.638], [0.606, 2.366, 9.877], [1.511, 1.738, 2.145], [7.099, 4.409, 1.991], [8.497, 10.641, 8.519], [3.008, 7.455, 8.236], [3.47, 0.014, 3.956], [0.781, 9.837, 1.218], [0.404, 4.57, 6.669], [6.273, 2.798, 10.797], [5.762, 9.248, 2.987], [7.751, 5.336, 6.521], [5.799, 6.093, 8.067], [0.399, 10.244, 6.538], [3.508, 9.458, 6.155], [7.839, 7.908, 9.589], [7.543, 1.66, 2.879], [8.82, 2.712, 5.404], [6.105, 3.796, 4.486], [2.956, 7.78, 0.117], [9.602, 3.474, 2.251], [8.629, 7.784, 5.865], [2.741, 10.254, 8.826], [1.063, 6.485, 1.621], [1.758, 4.16, 0.861], [9.53, 5.657, 8.272], [3.013, 6.907, 5.157], [5.164, 8.594, 9.929], [0.738, 1.648, 4.941], [0.992, 9.998, 3.962], [6.138, 8.83, 7.453], [1.791, 5.006, 8.899], [4.361, 5.302, 10.325], [5.647, 0.835, 5.833]], "Zr": [[4.387, 8.686, 4.395], [4.617, 8.872, 1.179], [4.756, 1.303, 10.796], [7.371, 4.34, 8.245], [4.557, 5.049, 4.833], [10.518, 8.224, 1.76], [0.2, 2.74, 0.906], [9.722, 5.878, 5.985], [1.821, 6.16, 10.683], [1.787, 3.353, 5.591], [5.246, 4.458, 1.2], [6.801, 9.928, 9.447], [9.929, 1.158, 5.845], [8.15, 3.456, 0.349], [4.188, 9.1, 8.052], [2.091, 10.878, 5.562], [10.454, 8.892, 5.025], [9.286, 6.327, 10.361], [4.79, 1.56, 7.394], [1.991, 6.362, 6.942]]}}, "run_times": ["melt and quench on the learned potential PET-MAD-S 1.6 (with VASP's single points, to correct its pressure), 6 runs (96 to 99 atoms): 3,620 to 8,509 s each on 4 vCPUs (AMD EPYC, Intel Xeon).", "r²SCAN+rVV10 relaxation in VASP, 6 runs (96 to 99 atoms): 301 to 4,783 s each on 16 vCPUs (AMD EPYC, Intel Xeon).", "r²SCAN response to a field in VASP, 4 runs (96 to 99 atoms): 1,646 to 3,943 s each on 16 vCPUs (AMD EPYC, Intel Xeon).", "r²SCAN+rVV10 force constants in VASP, 4 runs (96 to 99 atoms): 591 to 990 s each on 16 vCPUs (AMD EPYC, Intel Xeon).", "r²SCAN+rVV10 elastic constants in VASP, 6 runs (96 to 99 atoms): 1,003 to 2,867 s each on 16 vCPUs (AMD EPYC, Intel Xeon).", "HSE06 levels in VASP, 4 runs (96 to 99 atoms): 222 to 506 s each on 16 vCPUs (AMD EPYC, Intel Xeon).", "r²SCAN optical spectrum in VASP, 4 runs (96 to 99 atoms): 1,164 to 1,830 s each on 16 vCPUs (AMD EPYC, Intel Xeon)."]}